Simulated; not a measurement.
{"formula": "YMg2Pt9", "space_group": "R-3m", "property": "electric field gradients and quadrupole couplings", "method": {"name": "r²SCAN", "program": "dft", "known_error": "These runs use's own PAW data, which differ from the ground state's."}, "notes": ["The gradients are for atoms at rest. Vzz is the tensor's principal value of largest size. A coupling is the size of eQVzz/h, for the isotope's tabulated quadrupole moment Q (Stone, IAEA, INDC(NDS)-0833, 2021). A site's number counts its element's sites in the structure's order.", "Spin–orbit coupling is left out, which can move the gradients at and beside Pt. In our tests it moved some heavy elements' by next to nothing, and Bi's in Bi₂Se₃ by over half."], "caution": "Some of these results are doubtful; see the notes after them.", "structure": {"cell": {"a": 5.281, "c": 26.176}, "sites": [["Y", "3a", 0, 0, 0], ["Mg", "6c", 0, 0, 0.1443], ["Pt", "3b", 0, 0, 0.5], ["Pt", "6c", 0, 0, 0.3333], ["Pt", "18h", 0.1644, 0.8356, 0.2469]], "relaxed_in": "r²SCAN", "starting_structure": "a guess, made by putting other elements into a known structure and scaling its cell"}, "values": {"sites": {"Y": {"Vzz_1e21_V_per_m2": 10.4, "asymmetry": 0.0}, "Mg": {"Vzz_1e21_V_per_m2": -0.04}, "Pt1": {"Vzz_1e21_V_per_m2": -20.1, "asymmetry": 0.0, "Vzz_axis": "along c"}, "Pt2": {"Vzz_1e21_V_per_m2": -14.3, "asymmetry": 0.0, "Vzz_axis": "along c"}, "Pt3": {"Vzz_1e21_V_per_m2": -20.1, "asymmetry": 0.57, "Vzz_axis": "at 33° to its shortest bond (to Pt)"}}}, "ground_state": {"method": "r²SCAN", "program": "dft", "energy_above_hull_meV_per_atom": 102, "magnetic_order": "none"}, "notes_on_the_results": {"notes": ["By Löwdin's projections in the DFT code, Pt1's d orbitals hold 9.02 electrons, and dxy + dx²−y² − (dxz + dyz)/2 − dz² is +0.25, with z along the axis of Vzz; Pt2's d orbitals hold 9.07 electrons, and dxy + dx²−y² − (dxz + dyz)/2 − dz² is +0.18, with z along the axis of Vzz; Pt3's d orbitals hold 9.05 electrons, and dxy + dx²−y² − (dxz + dyz)/2 − dz² is +0.20, with z along the axis of Vzz. These counts move charge from anions to cations, so they compare only between sites with like neighbours, and to about 0.03 electron. A positive imbalance makes Vzz more positive, but uneven p orbitals, which aren't counted, often outweigh it.", "The gradient at Pt1, Pt2 and Pt3 is what is left of large parts that cancel.", "At Y and Mg, a coarser mesh of k-points may change the gradient by up to a quarter, or by 0.04 × 10²¹ V/m² where it is small.", "We haven't compared a gradient at Pt1, Pt2 and Pt3 with measurement, so the known error doesn't cover it.", "At Mg the asymmetry comes out as 0.00, and 25Mg's coupling and highest NQR line as 0.187 and 0.056 MHz. Only Vzz is given as a value, and it shows only that the gradient is near zero, since in a metal so small a one may be mostly the k-mesh's noise.", "The remaining notes are on the crystal's structure and ground state.", "Another structure of this formula, one from Alexandria in space group P4/mmm, lies 91 meV per atom below the crystal."]}, "run_times": {"this_property": ["r²SCAN single point with electric field gradients (12 atoms, 864 k-points): 39 s on 4 vCPUs (Intel Xeon).", "r²SCAN single point with electric field gradients on a coarser k-mesh as a check (12 atoms, 500 k-points): 51 s on 4 vCPUs (Intel Xeon).", "r²SCAN single point (12 atoms, 500 k-points): 45 s on 4 vCPUs (Intel Xeon).", "Together these used 9.0 vCPU-minutes."]}}